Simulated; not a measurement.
{"formula": "C5H5BrCuN3O2", "space_group": "P2_1/c", "property": "spin–orbit splittings at the band edges", "method": {"name": "r²SCAN with spin–orbit coupling", "program": "dft", "known_error": "In our tests on 11 semiconductors with no atom heavier than tellurium, r²SCAN's split-off energies were typically 5% under the measured ones (in Carrier and Wei, arXiv:cond-mat/0403409), while its gaps are usually too narrow, and its spin splittings have had only one test against measurement (Sakano et al., arXiv:1205.3005)."}, "notes": ["The bands, and so the gap, were made self-consistent with spin–orbit coupling, with no atom moved.", "The crystal has an inversion, which with time reversal keeps every level twofold, so no band's spins are split.", "Coordinates of k are in the reciprocal axes of the conventional cell.", "The remaining notes are on the crystal's structure and ground state.", "r²SCAN+rVV10 puts Cu's and Ag's filled d levels too high, so such a compound's gap is typically 0.6 to 1.1 eV too narrow, and can close."], "structure": {"cell": {"a": 3.675, "b": 7.233, "c": 28.167, "beta": 90.68}, "sites": [["Cu", "4e", 0.2486, 0.0785, 0.474], ["C", "4e", 0.0326, 0.0366, 0.6176], ["C", "4e", 0.0659, 0.6328, 0.1916], ["C", "4e", 0.1033, 0.2232, 0.8307], ["C", "4e", 0.1352, 0.0274, 0.6651], ["C", "4e", 0.1986, 0.2391, 0.8795], ["O", "4e", 0.3585, 0.1761, 0.1628], ["O", "4e", 0.4305, 0.1651, 0.7276], ["N", "4e", 0.1315, 0.1033, 0.4047], ["N", "4e", 0.3179, 0.1805, 0.6864], ["N", "4e", 0.3585, 0.1002, 0.9025], ["H", "4e", 0.0848, 0.1595, 0.5967], ["H", "4e", 0.1482, 0.6408, 0.2286], ["H", "4e", 0.1679, 0.0968, 0.8121], ["H", "4e", 0.4206, 0.5178, 0.3852], ["H", "4e", 0.4267, 0.113, 0.9373], ["Br", "4e", 0.2674, 0.7401, 0.4875]], "relaxed_in": "r²SCAN+rVV10", "starting_structure": "a measured one from the Crystallography Open Database"}, "values": {"r²SCAN_gap_without_the_coupling_eV": 0.69, "r²SCAN_gap_with_the_coupling_eV": 0.67, "valence_top_at": "Γ", "conduction_bottom_at": "near k = (0.5, 0.38, 0)", "valence_spin_splitting_meV": 0, "valence_spin_splitting_coefficient_α_eV_Å": 0, "conduction_spin_splitting_meV": 0, "conduction_spin_splitting_coefficient_α_eV_Å": 0}, "ground_state": {"method": "r²SCAN+rVV10", "program": "dft", "energy_above_hull_meV_per_atom": 346, "magnetic_order": "none"}, "notes_on_the_results": {"notes": ["Without the coupling, neither edge is a threefold level that lies clear of the other bands, so no split-off energy is given."]}, "run_times": {"this_property": ["r²SCAN single point, 2 runs (68 atoms): 10 s (18 k-points) and 18 s (56 k-points) on 16 vCPUs (AMD EPYC).", "r²SCAN single point with band energies, 2 runs (68 atoms, 36 k-points): 24 s (bands at 20 k-points) and 51 s (bands at 83 k-points) on 16 vCPUs (AMD EPYC).", "r²SCAN+SOC single point with band energies (68 atoms, 24 k-points, with a search for the band edges over many further k-points): 42 s on 16 vCPUs (AMD EPYC).", "Together these used 39 vCPU-minutes."]}}